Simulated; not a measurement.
{"formula": "ZnBeSe2", "space_group": "I-42d", "property": "self-trapping of a carrier as a small polaron", "of": {"carrier": "electron"}, "method": {"name": "r²SCAN supercell at one k-point, searched from several distortions in PBEsol, with the carrier's self-interaction avoided by taking its energy from an orbital of the distorted, neutral cell and its forces from a run with a twentieth of it, and corrected for the cell's size", "program": "VASP 6.6.1, with our DFT code for the permittivities, and pydefect 0.10.1 for the correction", "known_error": "In 34 cases in oxides and halides, of which only three were free holes, it agreed with measurement on whether a carrier traps itself."}, "notes": ["A starting distortion around a single atom was calculated for Zn and Be, and for no other element.", "The remaining notes are on the crystal's structure and ground state.", "The gap in r²SCAN is typically 20 to 30% too narrow, by our tests."], "structure": {"cell": {"a": 5.434, "c": 10.711}, "sites": [["Zn", "4a", 0, 0, 0], ["Be", "4b", 0, 0, 0.5], ["Se", "8d", 0.2815, 0.25, 0.125]], "relaxed_in": "r²SCAN", "starting_structure": "a calculated one, made by putting other elements into a structure from the Materials Project or the Crystallography Open Database and relaxing it with the learned potential PET-OMat"}, "values": {"trapping_energy_eV": 0.0}, "ground_state": {"method": "r²SCAN", "program": "our DFT code", "energy_above_hull_meV_per_atom": 10, "magnetic_order": "none"}, "notes_on_the_results": {"notes": ["The supercell has 48 atoms, and its images lie 10.1 Å apart. In that cell, at one mean-value k-point, away from Γ, VASP relaxed three starting distortions with PBEsol, in which none bound the electron, and then the likeliest of them with r²SCAN. In r²SCAN, at that k-point, the undistorted cell's lowest empty orbital is 43% on Zn, 40% on Se and 17% on Be, counting only what lies within spheres about the atoms, which would miss much of it if it is s-like.", "No self-trapped electron was found. Held on and around one Zn (one with 4 Se neighbours), it costs 0.42 eV more than a free electron at the conduction-band bottom, and is on the verge of spreading out. So the trapping energy is given as 0. A large polaron, wider than the cell, isn't ruled out."]}, "run_times": {"this_property": ["Our DFT code, r²SCAN single point (8 atoms, 75 k-points): 7 s on 4 vCPUs (AMD EPYC).", "Our DFT code, r²SCAN DFPT Γ-point phonons, permittivity and Born charges with their ground state (8 atoms, 75 k-points, further k-points of its own for the field's response): 17 s on 16 vCPUs (AMD EPYC).", "pydefect, finite-size charge corrections, 2 runs: 2 to 3 s each on 4 vCPUs."]}}